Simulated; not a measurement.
{"formula": "AgMg3(CO3)4", "space_group": "C2", "property": "band gap", "method": {"name": "HSE06, without phonons or spin–orbit coupling", "program": "dft", "known_error": "We have no test on such magnets, and in our tests on 44 magnetic insulators of 3d metals HSE06 missed the measured gap by 0.7 eV on average."}, "notes": ["Whether the gap is direct is judged in the zone of the magnetic cell, which is twice as large as the crystal's primitive cell and folds its bands.", "The remaining notes are on the crystal's structure and ground state.", "r²SCAN can choose the wrong magnetic order, or give one to a crystal that really has none."], "caution": "The crystal's structure or ground state is in some doubt; see the notes after the results.", "structure": {"cell": {"a": 7.504, "b": 9.54, "c": 6.069, "beta": 111.6}, "sites": [["Ag", "2a", 0, 0, 0], ["Mg", "2a", 0, 0.4223, 0], ["Mg", "4c", 0.227, 0.7393, 0.5423], ["C", "2b", 0, 0.0073, 0.5], ["C", "2b", 0, 0.4666, 0.5], ["C", "4c", 0.229, 0.697, 0.0447], ["O", "2b", 0, 0.6012, 0.5], ["O", "2b", 0, 0.8742, 0.5], ["O", "4c", 0.0676, 0.3993, 0.3648], ["O", "4c", 0.0816, 0.0755, 0.3805], ["O", "4c", 0.1783, 0.7609, 0.194], ["O", "4c", 0.2044, 0.2629, 0.0923], ["O", "4c", 0.2171, 0.561, 0.0286]], "relaxed_in": "r²SCAN", "starting_structure": "a calculated one from the Alexandria database"}, "values": {"band_gap_eV": 1.49, "gap_type": "direct", "least_direct_gap_eV": 1.49, "sizes_of_the_largest_moments_within_atomic_spheres_μB": {"Ag": 0.49}}, "ground_state": {"method": "r²SCAN", "program": "dft", "energy_above_hull_meV_per_atom": 22, "band_gap_eV": 0.51, "magnetic_order": "antiferromagnetic", "kind_of_order_is_decided_in_this_method": false}, "notes_on_the_results": {"notes": ["The remaining notes are on the crystal's structure and ground state.", "The crystal's relaxation began in space group R32 with 20 atoms in the primitive cell, and didn't keep that symmetry.", "The magnetic order is undecided, since the states that were compared may fill their orbitals differently.", "Against the structure on which the magnetic orders were first compared, the lowest one's relaxation shifts atoms by up to 0.26 Å."]}, "run_times": {"this_property": ["HSE06 single point with band energies (40 atoms, 24 k-points, bands at 6 k-points, spin-polarised): 3.1 min on 16 vCPUs (AMD EPYC)."]}}